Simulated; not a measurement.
{"formula": "BaPdGa", "space_group": "P2_13", "property": "electric field gradients and quadrupole couplings", "method": {"name": "r²SCAN", "program": "our DFT code", "known_error": "In our tests on 74 crystals, 83 quadrupole couplings of various elements lay typically 10% from the measured ones, and within 25% four times in five, though small ones can be far off."}, "notes": ["The gradients are for atoms at rest. Vzz is the tensor's principal value of largest size. A coupling is the size of eQVzz/h, for the isotope's tabulated quadrupole moment Q (Stone, IAEA, INDC(NDS)-0833, 2021).", "The gradient at Pd is what is left of large parts that cancel. In our repeats of gradients over 0.3 × 10²¹ V/m² that passed our other checks, our DFT code's and VASP's sizes differed by over a quarter at 3 of 36 sites of Pd and 12 of 55 of Pt."], "caution": "Some of these results are doubtful; see the notes after them.", "values": {"sites": {"Ba": {"Vzz_1e21_V_per_m2": -2.84, "asymmetry": 0.0, "isotope": "137Ba", "quadrupole_coupling_size_MHz": 16.2, "highest_NQR_line_MHz": 8.1}, "Pd": {"Vzz_1e21_V_per_m2": 10.9, "asymmetry": 0.0, "isotope": "105Pd", "quadrupole_coupling_size_MHz": 175, "highest_NQR_line_MHz": 52.4}, "Ga": {"Vzz_1e21_V_per_m2": 9.6, "asymmetry": 0.0, "Vzz_axis": "along ⟨111⟩", "isotope": "69Ga", "quadrupole_coupling_size_MHz": 39.7, "highest_NQR_line_MHz": 19.8}}}, "structure": {"cell": {"a": 6.892}, "sites": [["Ba", "4a", 0.0962, 0.0962, 0.0962], ["Pd", "4a", 0.8361, 0.8361, 0.8361], ["Ga", "4a", 0.4016, 0.4016, 0.4016]], "relaxed_in": "r²SCAN", "starting_structure": "a calculated one from the Alexandria database"}, "ground_state": {"method": "r²SCAN", "program": "our DFT code", "energy_above_hull_meV_per_atom": 0, "magnetic_order": "none"}, "notes_on_the_results": {"notes": ["Among the atoms of Ga, Vzz lies along 4 different directions.", "By Löwdin's projections, Ga's p orbital along the axis of Vzz holds 0.64 electrons, and the two across it 0.77 each on average. These counts move charge from anions to cations, so they compare only between sites with like neighbours, and to about 0.03 electron. In our tests an imbalance of under 0.2 electron followed the gradient poorly.", "At Ba and Pd, a coarser mesh of k-points may change the gradient by up to a quarter, or by 0.04 × 10²¹ V/m² where it is small."]}, "run_times": {"this_property": ["Our DFT code, r²SCAN single point with electric field gradients (12 atoms, 9×9×9 k-mesh): 17 s on 16 vCPUs (AMD EPYC).", "Our DFT code, r²SCAN single point with electric field gradients (12 atoms, 250 k-points): 30 s on 4 vCPUs (AMD EPYC).", "Our DFT code, r²SCAN single point (12 atoms, 250 k-points): 40 s on 4 vCPUs (AMD EPYC).", "Together these used 9.2 vCPU-minutes."]}}